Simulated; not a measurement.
{"formula": "BeGeAsP", "space_group": "I2_12_12_1", "property": "lattice thermal conductivity", "of": {"temperature_K": 300}, "method": {"name": "the phonons' Boltzmann equation with three-phonon, four-phonon and isotope scattering, and wave-like tunnelling between branches, on forces from r²SCAN", "program": "The DFT code, phono3py 4.13 and FourPhonon 1.3, with our own scripts for the force constants", "known_error": "In our test of r²SCAN near 300 K on 44 crystals that are bonded in three dimensions, it lay typically 13% above single crystals' measured values and 50% above polycrystals', and one in ten was off by a factor of 2."}, "notes": ["As and P are ordered here on sites with like surroundings, over which a real sample may mix them at random. The conductivity is the ordered model's. Scattering by disorder is left out, so the disordered alloy's may be several times lower, above all where it mixes unlike masses.", "The conductivity is a mean over directions, for the perfect lattice as it is at 0 K, whether or not that survives to this temperature.", "The force constants were fitted to the forces in 178 randomly displaced supercells, with Born charges found by perturbation theory with r²SCAN.", "The strongest bonds set the cubic forces' share, which says little of a loosely held atom.", "The carriers' medians are weighted by the heat that each mode carries, and that of the free path needn't be the product of the other two. These medians follow whichever modes still carry the heat, so more scattering can raise them.", "Branches are counted from the lowest at each wavevector.", "The phonons' mesh has 1,210 wavevectors, and a listed mode's share of the heat is that of all its equivalent wavevectors together. The modes nearest Γ also stand for the longer waves that the mesh misses, so their shares, and those of the lowest frequencies, depend on the mesh.", "The grains' walls are taken to scatter every phonon. The values by axis within one grain have the bulk crystal's tunnelling.", "Wavevectors q are in the reciprocal axes of the conventional cell."], "values": {"conductivity_W_per_m_K": 46, "conductivity_by_axis_W_per_m_K": {"a": 47, "b": 47, "c": 44}, "isotopically_pure_conductivity_W_per_m_K": 51, "conductivity_in_100_nm_grains_W_per_m_K": 12, "conductivity_by_axis_within_one_100_nm_grain_W_per_m_K": {"a": 13, "b": 13, "c": 11}, "frequency_below_which_heat_is_carried_in_100_nm_grains_cm-1": {"50%": 90, "90%": 169}, "percent_of_heat_by_the_lowest_three_branches_in_100_nm_grains": 72, "lattice_thermal_diffusivity_mm2_per_s": 25, "isochoric_heat_capacity_MJ_per_m3_K": 1.83, "heat_carriers": {"median_free_path_nm": 370, "median_speed_km_per_s": 3.2, "median_lifetime_ps": 100, "percent_of_heat_capacity_that_carries_half_the_heat": 1.1}, "frequency_below_which_heat_is_carried_cm-1": {"50%": 67, "90%": 107}, "percent_of_heat_by_frequency_cm-1": {"0 to 40": 25, "40 to 60": 17, "60 to 80": 25, "80 to 100": 21, "100 to 120": 5, "120 to 140": 2, "140 to 160": 2, "over 160": 3}, "percent_of_heat_by_branch": {"1": 37, "2": 25, "3": 28, "4": 1, "5": 2, "6": 1, "7 to 24": 5}, "modes_that_carry_the_most_heat": [{"branch": 1, "at": "q = (0, 1/11, 1/5)", "equivalent_wavevectors": 4, "frequency_cm-1": 28, "speed_km_per_s": 3.3, "lifetime_ps": 1000, "percent_of_heat": 3.6}, {"branch": 1, "at": "q = (1/11, 1/11, 0)", "equivalent_wavevectors": 4, "frequency_cm-1": 26, "speed_km_per_s": 3.2, "lifetime_ps": 980, "percent_of_heat": 3.0}, {"branch": 1, "at": "q = (1/11, 0, 1/5)", "equivalent_wavevectors": 4, "frequency_cm-1": 27, "speed_km_per_s": 3.2, "lifetime_ps": 890, "percent_of_heat": 3.0}, {"branch": 3, "at": "q = (0, 0, 1/5)", "equivalent_wavevectors": 2, "frequency_cm-1": 37, "speed_km_per_s": 5.8, "lifetime_ps": 440, "percent_of_heat": 2.9}, {"branch": 3, "at": "q = (1/11, 0, 0)", "equivalent_wavevectors": 2, "frequency_cm-1": 34, "speed_km_per_s": 5.8, "lifetime_ps": 480, "percent_of_heat": 2.8}, {"branch": 3, "at": "q = (0, 1/11, 0)", "equivalent_wavevectors": 2, "frequency_cm-1": 33, "speed_km_per_s": 5.8, "lifetime_ps": 470, "percent_of_heat": 2.8}, {"branch": 3, "at": "q = (1/11, 1/11, 0)", "equivalent_wavevectors": 4, "frequency_cm-1": 52, "speed_km_per_s": 6.0, "lifetime_ps": 200, "percent_of_heat": 2.2}, {"branch": 3, "at": "q = (1/11, 1/11, 1/5)", "equivalent_wavevectors": 8, "frequency_cm-1": 67, "speed_km_per_s": 6.1, "lifetime_ps": 90, "percent_of_heat": 1.9}], "heat_capacity_weighted_anharmonic_linewidth_percent_of_frequency": 0.27, "cubic_forces_at_classical_thermal_displacements_percent_of_harmonic": 15, "four_phonon_percent_of_heat_carrying_phonons_scattering": 5, "tunnelling_percent_of_conductivity": 0}, "structure": {"cell": {"a": 5.284, "b": 5.297, "c": 10.628}, "sites": [["Be", "4c", 0, 0.25, 0.1184], ["Ge", "4c", 0, 0.25, 0.6221], ["As", "4a", 0.2182, 0, 0.25], ["P", "4b", 0.25, 0.4777, 0]], "relaxed_in": "r²SCAN", "starting_structure": "a calculated one from the Open Quantum Materials Database"}, "ground_state": {"method": "r²SCAN", "program": "dft", "energy_above_hull_meV_per_atom": 8, "magnetic_order": "none"}, "notes_on_the_results": {"notes": ["The conductivity would be 6% higher without four-phonon scattering, and 1% lower in the relaxation-time approximation.", "Our own correction for the longest sound waves, which phono3py's mesh samples poorly, gives 12% of the conductivity.", "By the fitted force constants, the lowest optical mode at Γ is 123 cm⁻¹, with 55% of its kinetic energy on Ge, 26% on As and 17% on P; and the lowest mode of the waves that double the cell, at q = (1/2, 1/2, 0), is 83 cm⁻¹, with 64% of its kinetic energy on As and 34% on Ge.", "A separate calculation of its harmonic spectrum, by frozen waves, found no imaginary mode at its own wavevectors.", "The remaining notes are on the crystal's structure and ground state.", "At its size, the gap in r²SCAN is typically 20 to 40% too narrow, by our tests, and can be under half the real one."]}, "run_times": {"this_property": ["Drawing of randomly displaced supercells: 2 s on 4 vCPUs (AMD EPYC).", "r²SCAN single point, 52 runs: from 6 s (40 atoms, 12 k-points) to 17 s (40 atoms, 24 k-points) on 16 vCPUs (AMD EPYC), summing to 8.9 min.", "r²SCAN single point, 130 runs: from 10 s (24 atoms, 12 k-points) to 28 s (40 atoms, 9 k-points) on 4 vCPUs (AMD EPYC), summing to 40 min.", "r²SCAN DFPT permittivity and Born charges with their ground state (8 atoms, 144 k-points, 9×9×9 k-mesh for the density and further k-points of its own for the field's response): 38 s on 16 vCPUs (AMD EPYC).", "phono3py and FourPhonon, phonon Boltzmann transport with three-phonon scattering and randomly sampled four-phonon processes, after a fit of force constants to given forces (8 atoms, 1,210 three-phonon q-points): 5.4 min on 16 vCPUs (AMD EPYC).", "Together these used 6.6 vCPU-hours."]}}